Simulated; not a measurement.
{"property": "migration barrier of a dopant or an impurity", "host": "Y2O3", "host_structure": "bixbyite", "guest": "Al", "defect": "interstitial Al", "charge": 1, "unpaired_electrons": 0, "choice_of_charge": "A rough first look in r²SCAN tried the charges +3 and +1. This one was taken as the lowest of those over part of the gap. It needn't be the stable one at a given Fermi level.", "definition": "The highest point of the lowest path that was found on which the guest can travel without end in at least one direction, counted from the defect's lowest form (a form is a relaxed local minimum), at a fixed charge and spin. As for diffusion in equilibrium, the path needn't pass through that form, though a guest that starts there has to get out of it first. The guest may take a host atom's site while that atom stays beside it (within 3.3 Å for the lowest form, unless the path has a lower one, and about 4.7 Å on the way, or 0.3 Å more in the larger cell). It leaves out the energy to form the defect, and any trapping at others.", "method": "Plane-wave PAW DFT in our DFT code, on the host's r²SCAN lattice, with the supercell fixed and all atoms free. Forms were relaxed from many starts and joined by climbing-image elastic bands, in r²SCAN at 420 eV, in 80 sites with one mean-value k-point. The search then went on from its low forms and hops in 320 sites with the Γ point. In all it took 136 relaxations and 72 bands in r²SCAN. r²SCAN's barrier is from single points on the deciding structures, at 520 eV with one mean-value k-point. HSE06's adds to each of those the change from r²SCAN to HSE06 in the 80-site cell, where both relaxed the forms and the bands. HSE06 had no search of its own. The barrier has no spin polarisation. Single points at 420 eV, with the searches' k-points, then tested the lowest form and the highest saddle against r²SCAN's triplet and, if that lay under 2.5 eV above, against a start with opposite spins. Warnings about magnetism can come from those. A charged cell has a uniform background, and no correction, which would nearly cancel in a barrier. There is no zero-point, thermal, spin–orbit or added dispersion term.", "known_errors": "Against measured barriers of interstitials, r²SCAN missed 13 in covalent semiconductors, mostly silicon, by 0.11 eV on average (at worst 0.75 too low); 5 of H, Li and He in TiO₂, SnO₂ and In₂O₃ by 0.42 eV on average (at worst 1.15 too low); and 10 loosely measured ones, most in nitrides, by 0.43 eV on average (at worst 1.15 too low). HSE06 did about as well. None was of a halogen or in HfO₂, ZrO₂ or Al₂O₃, and a measured barrier can include trapping or be along a harder direction. The search can miss a lower form or path. A second one, with other random starts and twice the effort, moved 3 of 97 barriers by over 0.1 eV. VASP, on the same structures, came within 0.02 eV of 18 r²SCAN barriers of closed-shell defects in hosts with a gap, on average, and 0.11 at worst.", "migration_barrier_eV": {"r2SCAN": 0.91, "HSE06": 0.9}, "r2SCAN_barrier_is_for_travel": "in all three dimensions", "directions": {"about": "These are r²SCAN's as relaxed, and those by extent count from form A. Directions and planes are in the conventional cell, and stand for their equivalents, which together may span more dimensions than one path does. All but the lowest had a lighter search, and so are upper bounds.", "r2SCAN_barriers_by_extent_of_travel_eV": {"in all three dimensions": 0.91}}, "path": {"about": "Structures and energies here are r²SCAN's as relaxed, before the final single points, and energies count from form A. A letter stands for all of a form's copies by symmetry, and a hop may be taken either way. Up to five of the lowest forms are listed, with those on the path. Other atoms than those named may lie well off their sites.", "forms": {"A": {"r2SCAN_energy_eV": 0.0, "is": "Al between the sites. Nearest to the guest are 3 O at 1.84 Å."}, "B": {"r2SCAN_energy_eV": 0.02, "is": "Al between the sites. Nearest to the guest are 3 O at 1.78 to 1.86 Å."}, "C": {"r2SCAN_energy_eV": 0.48, "is": "Al between the sites. Nearest to the guest are 3 O at 1.81 to 1.83 Å."}, "D": {"r2SCAN_energy_eV": 0.54, "is": "Al between the sites. Nearest to the guest are 3 O at 1.85 Å."}, "E": {"r2SCAN_energy_eV": 0.78, "is": "Al between the sites. Nearest to the guest are 3 O at 1.84 to 1.90 Å."}}, "hops": [{"hop": 1, "between": ["C", "A"], "largest_moves": "Al by 1.0 Å", "r2SCAN_energies_along_it_eV": [0.48, 0.71, 0.51, 0.1, 0.0]}, {"hop": 2, "between": ["C", "B"], "largest_moves": "Al by 1.3 Å", "r2SCAN_energies_along_it_eV": [0.48, 0.66, 0.91, 0.63, 0.36, 0.02], "is_the_highest": true}, {"hop": 3, "between": ["B", "B"], "largest_moves": "O by 1.0 Å and O by 1.0 Å", "r2SCAN_energies_along_it_eV": [0.02, 0.45, 0.8, 0.58, 0.29, 0.02]}], "a_sequence_of_hops_that_repeats": [1, 2, 3, 2, 1], "at_the_highest_saddle": "Nearest to the guest are 2 O at 1.77 to 1.79 Å."}, "r2SCAN_as_relaxed_by_sites_in_the_supercell_eV": {"80": 0.99, "320": 0.91, "80, for the larger cell's form and saddle": 1.0}, "structures": {"about": "The cells are the host's r²SCAN ones. The atoms are those within 4.5 Å of the guest, in Å from it, as r²SCAN relaxed them. The saddle needn't lie beside the lowest form.", "space_group": "Ia-3 (206)", "conventional_cell_ang": [[10.609, 0.0, 0.0], [0.0, 10.609, 0.0], [0.0, 0.0, 10.609]], "supercell_ang": [[-10.609, 10.609, 10.609], [10.609, -10.609, 10.609], [10.609, 10.609, -10.609]], "lowest_form": ["Al 0.00 0.00 0.00", "O 0.18 0.26 1.81", "O 0.26 -1.82 -0.18", "O -1.82 0.18 -0.26", "Y -1.52 -1.52 1.52", "Y 2.09 1.70 0.81", "Y -0.81 2.09 -1.70", "Y 1.70 -0.81 -2.09", "O 0.47 3.03 -0.02", "O 3.03 0.02 -0.47", "O 0.02 0.47 -3.04", "O -2.61 0.10 2.48", "O 0.10 -2.48 2.61", "O -2.48 -2.61 -0.10", "Y 1.69 -0.99 3.25", "Y -3.25 1.69 0.99", "Y -1.00 -3.25 -1.69", "Y -1.01 1.33 3.63", "Y 1.33 -3.63 1.01", "Y -3.63 -1.01 -1.33", "O 3.21 0.43 2.41", "O -2.41 3.21 -0.43", "O 0.43 -2.41 -3.21", "O -2.00 2.97 2.45", "O 2.97 -2.45 1.99", "O -2.45 -2.00 -2.97", "O 3.33 2.96 -0.56", "O 2.96 0.56 -3.33", "O 0.56 3.33 -2.96"], "highest_saddle": ["Al 0.00 0.00 0.00", "O 1.66 -0.21 -0.57", "O -0.70 -1.61 -0.36", "O -0.92 0.74 2.05", "Y 0.42 -0.79 -2.46", "Y 0.57 2.34 1.24", "Y -2.51 -0.77 1.11", "O 1.91 0.76 2.39", "O -1.28 0.63 -3.00", "Y 3.12 -0.72 1.04", "O 1.65 -2.17 2.06", "O -0.93 3.29 0.04", "Y 0.38 -0.70 3.33", "Y -2.14 2.17 -1.57", "O -3.38 0.62 -0.46", "O -1.24 -2.09 2.48", "Y 0.06 -3.38 1.02", "O 1.93 3.14 -0.40", "Y 2.99 1.56 -1.66", "O 1.67 0.77 -3.38", "Y -2.29 -3.02 -1.71", "O -0.92 -2.28 -3.36", "O 2.05 -2.16 -2.98", "O -3.65 -2.25 -0.07", "O 4.39 0.80 -0.06"]}, "warnings_in_any_run_including_those_set_aside": {"cutoff_below_recommended": "The cutoff of 420 eV is below the recommended 500 eV.", "neb_end_point": "The first end point is at least 0.575 eV higher than another geometry on the same side of the energy maximum, so the barrier from this end point is underestimated.", "lost_moment": "An atom or the cell lost its initial magnetic moment."}, "run_times": ["a first look at one charge, with several r²SCAN relaxations side by side, in our DFT code (81 atoms): 204 s on 16 vCPUs (AMD EPYC).", "a stretch of the search, which is many r²SCAN relaxations and elastic bands, in our DFT code, 3 runs (81 to 321 atoms): 2,098 to 6,126 s each on 16 vCPUs (AMD EPYC).", "r²SCAN single point, in our DFT code, 2 runs (81 atoms): 18 to 21 s each on 16 vCPUs (AMD EPYC).", "r²SCAN single point, at the higher cutoff and on the finer mesh, in our DFT code, 7 runs (321 atoms): 125 to 208 s each on 16 vCPUs (AMD EPYC).", "relaxations in r²SCAN and then in HSE06, in our DFT code, 2 runs (81 atoms): 81 to 103 s each on 16 vCPUs (AMD EPYC).", "elastic bands in r²SCAN and then in HSE06, with their ends' relaxations, in our DFT code, 5 runs (81 atoms): 282 to 419 s each on 16 vCPUs (AMD EPYC).", "HSE06 single point, in our DFT code (81 atoms): 68 s on 16 vCPUs (AMD EPYC).", "r²SCAN single points that test a closed shell against spin-polarised states, in our DFT code (321 atoms): 690 s on 16 vCPUs (AMD EPYC).", "r²SCAN and HSE06 single points that test a closed shell against spin-polarised states, in our DFT code, 2 runs (81 atoms): 384 to 387 s each on 16 vCPUs (AMD EPYC)."]}